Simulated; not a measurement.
{"formula": "Sc5Zn3", "space_group": "P4/mmm", "property": "a calculation that gave no result", "of": {"calculation": "magnetocrystalline anisotropy", "settings": {"functional": "r2SCAN", "self-consistent": false}}, "method": {"name": "magnetocrystalline anisotropy, for the crystal as relaxed in r²SCAN", "program": "dft"}, "notes": ["The remaining notes are on the crystal's structure and ground state.", "r²SCAN can give a metal moments that are too large, or that the real one lacks, and can choose the wrong order."], "structure": {"cell": {"a": 3.335, "c": 14.536}, "sites": [["Sc", "1a", 0, 0, 0], ["Sc", "2g", 0, 0, 0.2301], ["Sc", "2h", 0.5, 0.5, 0.3839], ["Zn", "1b", 0, 0, 0.5], ["Zn", "2h", 0.5, 0.5, 0.1163]], "relaxed_in": "r²SCAN", "starting_structure": "a calculated one from the Alexandria database"}, "ground_state": {"method": "r²SCAN", "program": "dft", "energy_above_hull_meV_per_atom": 35, "magnetic_order": "antiferromagnetic"}, "notes_on_the_results": {"notes": ["The anisotropy is not settled, since the spins' response to spin–orbit coupling could not be solved."]}, "run_times": {"this_calculation": ["r²SCAN single point with force-theorem magnetic anisotropy, stopped by an error (16 atoms, 162 k-points, spin-polarised): 58 s on 16 vCPUs (AMD EPYC)."]}}